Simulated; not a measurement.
{"formula": "SiC", "space_group": "P3m1", "property": "lattice thermal conductivity", "of": {"temperature_K": 300}, "method": {"name": "the phonons' Boltzmann equation with three-phonon, four-phonon and isotope scattering, and wave-like tunnelling between branches, on forces from r²SCAN", "program": "Our DFT code, phono3py 4.13 and FourPhonon 1.3, with our own scripts for the force constants", "known_error": "In our test of r²SCAN near 300 K on 44 crystals that are bonded in three dimensions, it lay typically 13% above single crystals' measured values and 50% above polycrystals', and one in ten was off by a factor of 2."}, "notes": ["The conductivity is a mean over directions, for the perfect lattice as it is at 0 K, whether or not that survives to this temperature.", "The force constants were fitted to the forces in 50 randomly displaced supercells, with Born charges found by perturbation theory in our DFT code with r²SCAN.", "The strongest bonds set the cubic forces' share, which says little of a loosely held atom.", "The carriers' medians are weighted by the heat that each mode carries, and that of the free path needn't be the product of the other two. These medians follow whichever modes still carry the heat, so more scattering can raise them.", "Branches are counted from the lowest at each wavevector.", "The phonons' mesh has 243 wavevectors, and a listed mode's share of the heat is that of all its equivalent wavevectors together. The modes nearest Γ also stand for the longer waves that the mesh misses, so their shares, and those of the lowest frequencies, depend on the mesh.", "Tunnelling between branches is in the conductivity, and is left out of the shares of the heat and of the medians.", "The grains' walls are taken to scatter every phonon.", "An element's sites are numbered in the order in which the structure lists them.", "Wavevectors q are in the reciprocal axes of the conventional cell.", "The remaining notes are on the crystal's structure and ground state.", "The gap in r²SCAN is typically 20 to 30% too narrow, by our tests."], "caution": "Some of these results are doubtful; see the notes after them.", "values": {"conductivity_W_per_m_K": 340, "conductivity_by_axis_W_per_m_K": null, "isotopically_pure_conductivity_W_per_m_K": 380, "conductivity_in_100_nm_grains_W_per_m_K": 83, "frequency_below_which_heat_is_carried_in_100_nm_grains_cm-1": {"50%": 298, "90%": 459}, "percent_of_heat_by_the_lowest_three_branches_in_100_nm_grains": 13, "lattice_thermal_diffusivity_mm2_per_s": 160, "isochoric_heat_capacity_MJ_per_m3_K": 2.14, "heat_carriers": {"median_free_path_nm": 540, "median_speed_km_per_s": 7.0, "median_lifetime_ps": 82, "percent_of_heat_capacity_that_carries_half_the_heat": 2.0}, "frequency_below_which_heat_is_carried_cm-1": {"50%": 185, "90%": 360}, "percent_of_heat_by_frequency_cm-1": {"0 to 50": 7, "50 to 100": 1, "100 to 150": 22, "150 to 200": 25, "200 to 250": 11, "250 to 300": 12, "300 to 350": 9, "350 to 400": 4, "400 to 450": 3, "over 450": 4}, "percent_of_heat_by_branch": {"1": 11, "2": 10, "3": 6, "4": 8, "5": 7, "6": 5, "7 to 84": 53}, "modes_that_carry_the_most_heat": [{"branch": 9, "at": "q = (1/9, 0, 0)", "equivalent_wavevectors": 6, "frequency_cm-1": 175, "speed_km_per_s": 12, "lifetime_ps": 120, "percent_of_heat": 4.5}, {"branch": 9, "at": "q = (1/9, 0, 1/3)", "equivalent_wavevectors": 6, "frequency_cm-1": 178, "speed_km_per_s": 11, "lifetime_ps": 100, "percent_of_heat": 3.3}, {"branch": 9, "at": "q = (0, 1/9, 1/3)", "equivalent_wavevectors": 6, "frequency_cm-1": 179, "speed_km_per_s": 10, "lifetime_ps": 88, "percent_of_heat": 2.4}, {"branch": 1, "at": "q = (1/9, 0, 1/3)", "equivalent_wavevectors": 6, "frequency_cm-1": 105, "speed_km_per_s": 7.2, "lifetime_ps": 160, "percent_of_heat": 2.3}, {"branch": 5, "at": "q = (0, 0, 1/3)", "equivalent_wavevectors": 2, "frequency_cm-1": 46, "speed_km_per_s": 7.2, "lifetime_ps": 1100, "percent_of_heat": 2.2}, {"branch": 4, "at": "q = (0, 0, 1/3)", "equivalent_wavevectors": 2, "frequency_cm-1": 46, "speed_km_per_s": 7.2, "lifetime_ps": 1100, "percent_of_heat": 2.2}, {"branch": 1, "at": "q = (0, 1/9, 1/3)", "equivalent_wavevectors": 6, "frequency_cm-1": 105, "speed_km_per_s": 7.1, "lifetime_ps": 160, "percent_of_heat": 2.2}, {"branch": 1, "at": "q = (1/9, 0, 0)", "equivalent_wavevectors": 6, "frequency_cm-1": 100, "speed_km_per_s": 7.0, "lifetime_ps": 150, "percent_of_heat": 2.1}], "heat_capacity_weighted_anharmonic_linewidth_percent_of_frequency": 0.14, "cubic_forces_at_classical_thermal_displacements_percent_of_harmonic": 10, "four_phonon_percent_of_heat_carrying_phonons_scattering": 1, "tunnelling_percent_of_conductivity": 1}, "measured": ["Measured on SiC (4H, P63mc): thermal conductivity 4.9 W/(cm K) (very high purity, lightly n-type).", "Measured on SiC (phase not stated): thermal conductivity 4.9 W/(cm K) (substrate).", "Measured on SiC (4H, P63mc): thermal conductivity 4.9 W/(cm K) (298 K, high purity)."], "structure": {"cell": {"a": 3.079, "c": 35.243}, "sites": [["Si", "1a", 0, 0, 0], ["Si", "1a", 0, 0, 0.143], ["Si", "1a", 0, 0, 0.3572], ["Si", "1a", 0, 0, 0.5714], ["Si", "1a", 0, 0, 0.7143], ["Si", "1b", "1/3", "2/3", 0.0715], ["Si", "1b", "1/3", "2/3", 0.2857], ["Si", "1b", "1/3", "2/3", 0.4286], ["Si", "1b", "1/3", "2/3", 0.6429], ["Si", "1b", "1/3", "2/3", 0.8572], ["Si", "1c", "2/3", "1/3", 0.2143], ["Si", "1c", "2/3", "1/3", 0.5], ["Si", "1c", "2/3", "1/3", 0.7857], ["Si", "1c", "2/3", "1/3", 0.9286], ["C", "1a", 0, 0, 0.0536], ["C", "1a", 0, 0, 0.1965], ["C", "1a", 0, 0, 0.4109], ["C", "1a", 0, 0, 0.6249], ["C", "1a", 0, 0, 0.7679], ["C", "1b", "1/3", "2/3", 0.1252], ["C", "1b", "1/3", "2/3", 0.3392], ["C", "1b", "1/3", "2/3", 0.4822], ["C", "1b", "1/3", "2/3", 0.6966], ["C", "1b", "1/3", "2/3", 0.9109], ["C", "1c", "2/3", "1/3", 0.2679], ["C", "1c", "2/3", "1/3", 0.5536], ["C", "1c", "2/3", "1/3", 0.8392], ["C", "1c", "2/3", "1/3", 0.9822]], "relaxed_in": "r²SCAN", "starting_structure": "a measured one from the Crystallography Open Database"}, "ground_state": {"method": "r²SCAN", "program": "our DFT code", "energy_above_hull_meV_per_atom": 0, "magnetic_order": "none"}, "notes_on_the_results": {"notes": ["The values by direction aren't settled, since the mesh of phonons is too coarse for them.", "The conductivity would be 1% higher without four-phonon scattering, and 3% lower in the relaxation-time approximation.", "By the fitted force constants, the lowest optical mode at Γ is 68 cm⁻¹, moving the atoms mostly perpendicular to c, with 70% of its kinetic energy on Si (10% on Si11) and 30% on C; and the lowest mode of the waves that double the cell, at A, is 34 cm⁻¹, moving the atoms mostly perpendicular to c, with 70% of its kinetic energy on Si and 30% on C. Under 40 cm⁻¹ the fit can be off by tens of cm⁻¹, and can hide a weak instability.", "A separate calculation of its harmonic spectrum, by frozen waves, found no imaginary mode at its own wavevectors.", "The remaining notes are on the crystal's structure and ground state.", "Another structure of this formula is level with the crystal within the error of its estimate. The estimate rests on a stored DFT result in VASP's r²SCAN, shifted by a fit to the scale of our DFT code's r²SCAN. Only the shift depends on a structure that a learned potential relaxed."]}, "run_times": {"this_property": ["Drawing of randomly displaced supercells: 3 s on 4 vCPUs (AMD EPYC).", "Our DFT code, r²SCAN single point, 54 runs: from 9 s (84 atoms, 9 k-points) to 43 s (140 atoms, 15 k-points) on 16 vCPUs (AMD EPYC), summing to 18 min.", "Our DFT code, r²SCAN DFPT permittivity and Born charges with their ground state (28 atoms, 64 k-points, further k-points of its own for the field's response): 38 s on 16 vCPUs (AMD EPYC).", "phono3py and FourPhonon, phonon Boltzmann transport with three-phonon scattering and randomly sampled four-phonon processes, after a fit of force constants to given forces (28 atoms, 243 three-phonon q-points): 13 min on 16 vCPUs (AMD EPYC).", "Together these used 8.4 vCPU-hours."]}}